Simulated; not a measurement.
{"formula": "GeSi7", "space_group": "P-43m", "property": "self-trapping of a carrier as a small polaron", "of": {"carrier": "hole"}, "method": {"name": "r²SCAN supercell at one k-point, searched from several distortions in PBEsol, with the carrier's self-interaction avoided by taking its energy from an orbital of the distorted, neutral cell and its forces from a run with a twentieth of it", "program": "VASP 6.6.1, with our DFT code for the permittivities", "known_error": "In 34 cases in oxides and halides, of which only three were free holes, it agreed with measurement on whether a carrier traps itself."}, "notes": ["A starting distortion around a single atom was calculated for Si and Ge."], "values": {"trapping_energy_eV": 0.0}, "structure": {"cell": {"a": 5.469}, "sites": [["Ge", "1a", 0, 0, 0], ["Si", "3c", 0, 0.5, 0.5], ["Si", "4e", 0.2525, 0.2525, 0.2525]], "relaxed_in": "r²SCAN", "starting_structure": "a calculated one from the Materials Project"}, "ground_state": {"method": "r²SCAN", "program": "our DFT code", "energy_above_hull_meV_per_atom": 4, "magnetic_order": "none"}, "notes_on_the_results": {"notes": ["The supercell has 48 atoms, and its images lie 9.5 Å apart. In that cell, at one mean-value k-point, away from Γ, VASP relaxed five starting distortions with PBEsol, in which none bound the hole, and then the likeliest of them with r²SCAN. In r²SCAN, at that k-point, the undistorted cell's highest filled orbital is 79% on Si and 21% on Ge, counting only what lies within spheres about the atoms.", "No self-trapped hole was found. From the likeliest starting structure it spread too far to count as localised in both functionals, even when the forces that it exerts on the atoms were artificially increased. So the trapping energy is given as 0. A large polaron, wider than the cell, isn't ruled out.", "The remaining notes are on the crystal's structure and ground state.", "At its size, the gap in r²SCAN is typically 20 to 40% too narrow, by our tests, and can be under half the real one."]}, "run_times": {"this_property": ["Our DFT code, r²SCAN single point (8 atoms, 54 k-points): 7 s on 4 vCPUs (Intel Xeon Platinum 8259CL).", "Our DFT code, r²SCAN DFPT Γ-point phonons, permittivity and Born charges with their ground state (8 atoms, 256 k-points, further k-points of its own for the field's response): 77 s on 4 vCPUs (Intel Xeon 6975P-C)."]}}